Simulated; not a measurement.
{"formula": "PrZnSbO", "space_group": "P4/nmm", "property": "Mössbauer parameters", "of": {"nucleus": "121Sb"}, "method": {"name": "r²SCAN", "program": "our DFT code", "known_error": "In our tests its isomer shifts missed 16 measured ones by 0.5 mm/s on average, and its quadrupole couplings missed 83 measured ones of various elements, three of them Sb's, by 10% in the median."}, "notes": ["The parameters are for atoms at rest. Velocities are for the γ ray of 37.13 keV. The coupling is eQVzz, for the ground level's tabulated quadrupole moment Q of −543 mb (Stone, IAEA, INDC(NDS)-0833, 2021).", "The isomer shift is against InSb, from the density at the nucleus by a straight line that is fitted to the measured shifts of 16 sites. In our tests that line put InSb itself at +0.47 mm/s, and not at zero. How well it ranks similar crystals hasn't been tested. Any hyperfine field from the 4f moments of Pr is left out.", "Spin–orbit coupling is left out, which can move the gradients at and beside Sb. In our tests it moved some heavy elements' by next to nothing, and Bi's in Bi₂Se₃ by over half.", "The remaining notes are on the crystal's structure and ground state.", "Pr is calculated as trivalent, with its 4f electrons held in the core, so their moment and levels are left out. Its PAW file is pslibrary's, regenerated with an added f projector that was set by agreement with VASP.", "Pr's filled 4f level can really lie above the anions' bands, and narrow the gap greatly.", "The ground state's band edges weren't searched for again with spin–orbit coupling, so its gap with that may be too wide. The ground state's two gaps alone don't show whether spin–orbit coupling has inverted the bands.", "With spin–orbit coupling a gap in r²SCAN is usually too narrow, unless the bands are inverted, so it needn't be nearer the real one than the gap without.", "The ground state's values with spin–orbit coupling are our DFT code's without it, plus the changes that VASP finds in r²SCAN, since our DFT code can't add it with our PAW files that hold 4f electrons in the core."], "caution": "The crystal's structure or ground state is in some doubt; see the notes after the results.", "values": {"sites": {"Sb": {"isomer_shift_mm_per_s": 0.88, "quadrupole_coupling_mm_per_s": -1.42, "Vzz_1e21_V_per_m2": 3.23, "asymmetry": 0, "Vzz_axis": "along c"}}}, "structure": {"origin_choice": 2, "cell": {"a": 4.198, "c": 9.61}, "sites": [["Pr", "2c", 0.25, 0.25, 0.3811], ["Zn", "2a", 0.75, 0.25, 0], ["Sb", "2c", 0.25, 0.25, 0.821], ["O", "2b", 0.75, 0.25, 0.5]], "relaxed_in": "r²SCAN", "starting_structure": "a calculated one from the Materials Project"}, "ground_state": {"method": "r²SCAN", "program": "our DFT code", "energy_above_hull_meV_per_atom": 0, "magnetic_order_without_4f_moments": "none"}, "notes_on_the_results": {"notes": ["By Löwdin's projections, Sb's valence shell holds 1.73 s and 4.44 p electrons, of which the p orbital along the axis of Vzz holds 1.47 electrons, and the two across it 1.49 each on average. These counts move charge from anions to cations, so they compare only between sites with like neighbours, and to about 0.03 electron. In our tests an imbalance of under 0.2 electron followed the gradient poorly. In a few test crystals an s electron was worth about −19 mm/s of shift, and a p electron +1.", "The remaining notes are on the crystal's structure and ground state.", "Without spin–orbit coupling, a narrow gap in r²SCAN of a compound of Sb, Te, Hg or Tl can be too wide as well as too narrow."]}, "run_times": {"this_property": ["Our DFT code, r²SCAN single point with electric field gradients (8 atoms, 256 k-points): 9 s on 4 vCPUs (AMD EPYC).", "Our DFT code, r²SCAN single point (8 atoms, 256 k-points): 10 s on 4 vCPUs (AMD EPYC).", "Together these used 76 vCPU-seconds."]}}